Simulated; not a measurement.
{"formula": "BiZrTaO6", "space_group": "P-31c", "property": "large polarons", "method": {"name": "r²SCAN, by Fröhlich's model and Feynman's solution of it, from the band masses, the Born charges and the vibrations at Γ", "program": "dft", "known_error": "In our tests on six simple semiconductors and halides, the electrons' coupling lay within 20% of the value that follows from measurements in five (listed by Devreese, arXiv:cond-mat/0004497) and was half of it in CuCl (whose measured phonon we took from memory), and holes, edges of d or f bands and compounds of Pb, Bi or Po weren't tested."}, "notes": ["Spin–orbit coupling is left out. Where an edge is made of the levels of Bi or Ta, other than s levels, it can change that carrier's mass severalfold, and the other values change with the mass.", "Masses are in electron masses, at the polar phonons' energy from each band edge, and α is the Fröhlich coupling. The model leaves out short-range forces, which can trap a carrier whatever its α.", "The remaining notes are on the crystal's structure and ground state.", "With spin–orbit coupling a gap in r²SCAN is usually too narrow, so it needn't be nearer the real one than the gap without."], "structure": {"cell": {"a": 5.421, "c": 9.769}, "sites": [["Bi", "2b", 0, 0, 0], ["Zr", "2c", "1/3", "2/3", 0.25], ["Ta", "2d", "2/3", "1/3", 0.25], ["O", "12i", 0.0146, 0.3706, 0.639]], "relaxed_in": "r²SCAN", "starting_structure": "a calculated one from the Alexandria database"}, "values": {"electron_frohlich_coupling": 2.57, "electron_polaron_binding_meV": 173, "electron_polaron_mass_m_e": 1.5, "hole_frohlich_coupling": 2.08, "hole_polaron_binding_meV": 138, "hole_polaron_mass_m_e": 0.86, "mean_longitudinal_polar_phonon_meV": 65}, "ground_state": {"method": "r²SCAN", "program": "dft", "energy_above_hull_meV_per_atom": 77, "magnetic_order": "none"}, "notes_on_the_results": {"notes": ["ε∞ is 5.27 and ε₀ is 110, and 1/ε∞ − 1/ε₀, as a mean over directions, is 0.181. The longitudinal polar modes that screen most lie between 21 and 85 meV. One mean stands for them only roughly.", "Electrons, at M: the conductivity mass is 0.80, and α uses ⟨√m⟩² = 0.90. Summed over the polar modes, α is 2.57, and with a mean phonon of 65 meV the length √(ħ/2mω) is 8.1 Å. The polaron is bound by 173 meV, and its mass is 1.5. With the band's anisotropy, the coupling is taken to add to the polaron's mass as α = 2.99 would in a round band. By direction and band, the masses run from about 0.47 to 2.7 or more, so one mass stands for them only roughly.", "Holes, at Γ: the conductivity mass is 0.58, and α uses ⟨√m⟩² = 0.58. Summed over the polar modes, α is 2.08, and with a mean phonon of 65 meV the length √(ħ/2mω) is 10.1 Å. The polaron is bound by 138 meV, and its mass is 0.86.", "The remaining notes are on the crystal's structure and ground state.", "Without spin–orbit coupling, a wide gap in r²SCAN of an oxide of Bi is typically within about 10% of the measured edge of absorption."]}, "run_times": {"this_property": ["r²SCAN DFPT Γ-point phonons, permittivity and Born charges with their ground state (18 atoms, 48 k-points, further k-points of its own for the field's response): 34 s on 16 vCPUs (Intel Xeon).", "r²SCAN DFPT Γ-point phonons with their ground state (18 atoms, 196 k-points): 2.3 min on 16 vCPUs (Intel Xeon).", "r²SCAN single point with band energies, 2 runs (18 atoms, 48 k-points): 9 s (bands at 56 k-points) and 14 s (bands at 98 k-points) on 16 vCPUs (Intel Xeon).", "Together these used 52 vCPU-minutes."]}}